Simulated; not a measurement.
{"formula": "SbAs3Te6", "space_group": "P2_1/m", "property": "point defect", "of": {"defect": "Te vacancy", "site": ["Te", "2e", 0.5699, 0.25, 0.8961]}, "method": {"name": "HSE06 supercell at one k-point, with the atoms held where r²SCAN+rVV10 left them after a search in PBEsol, and corrected for its size", "program": "VASP 6.6.1, with our DFT code for the band gap and the permittivities, and pydefect 0.10.1 for the correction", "known_error": "Seven anion vacancies' levels were 0.5 eV from measured ones on average."}, "notes": ["The remaining notes are on the crystal's structure and ground state.", "Without spin–orbit coupling, a narrow gap in r²SCAN+rVV10 of a compound of Sb, Te, Hg or Tl can be too wide as well as too narrow."], "caution": "Some of these results are doubtful; see the notes after them.", "structure": {"cell": {"a": 12.136, "b": 4.08, "c": 13.205, "beta": 106.78}, "sites": [["Sb", "2e", 0.1647, 0.25, 0.4679], ["As", "2e", 0.363, 0.25, 0.9466], ["As", "2e", 0.583, 0.25, 0.6301], ["As", "2e", 0.9167, 0.25, 0.1557], ["Te", "2e", -0.0016, 0.25, 0.6368], ["Te", "2e", 0.1361, 0.25, 0.9863], ["Te", "2e", 0.2552, 0.25, 0.2878], ["Te", "2e", 0.5699, 0.25, 0.8961], ["Te", "2e", 0.612, 0.25, 0.4407], ["Te", "2e", 0.7276, 0.25, 0.214]], "relaxed_in": "r²SCAN+rVV10", "starting_structure": "a calculated one from the Alexandria database"}, "values": {"host_band_gap_eV": 0.67, "stable_charges": [2, 0], "further_charges_may_be_stable": true, "transition_levels": [{"charges": "+2/0", "above_valence_band_eV": 0.6, "below_conduction_band_eV": 0.07}]}, "ground_state": {"method": "r²SCAN+rVV10", "program": "our DFT code", "energy_above_hull_meV_per_atom": 31, "magnetic_order": "none"}, "notes_on_the_results": {"notes": ["Charges from +2 to 0 were calculated, in a supercell of 60 atoms whose images lie 12.1 Å apart. There, at one mean-value k-point, away from Γ, VASP relaxed nine defect structures with PBEsol, and then, with r²SCAN+rVV10, the best at each charge that the defect held. A relaxation stops, often at its first step in the second functional, once it is predicted to gain under 4 meV more in the first or 8 meV in the second, and that gain is counted. One that runs out of steps may have up to 50 meV left. The size correction (after Kumagai and Oba) uses a static permittivity taken as 21 to 113 by axis. In our DFT code's perturbation theory with r²SCAN a polar vibration is too near zero in frequency to fix the permittivity, and that vibration is taken as real and very soft. Of three sites it is on the one that is lowest at a charge of +2, by 0.03 and 0.03 eV in PBEsol. Its other charges were started only there, and on another site its levels may differ. Of the six sites that Te has, only three were calculated.", "VASP then ran HSE06 on two of the defect's structures and on the perfect cell, with the atoms held. Those are the states that were stable in r²SCAN or might become so, and the hybrid hasn't tested any other charge. The valence-band top is the perfect cell's highest level, moved by r²SCAN's step from its k-point to the true top, and the gap of 0.7 eV is HSE06's by our DFT code. These values leave out spin–orbit coupling, which narrows the ground state's gap by 0.07 eV.", "As the Fermi level rises through the gap, the defect's charge goes from +2 to 0. (+2/0) lies 0.60 eV above the valence-band top and 0.07 eV below the conduction-band bottom. It takes more than one electron at once, but there the charge +1 lies 0.06 eV higher by a hydrogen-like estimate, so near that a negative U isn't shown. No negative state was found to be stable in the gap.", "Counting from the valence-band top, the study from r²SCAN+rVV10's energies, in the same gap, has (+2/0) at 0.47 eV.", "At a charge of +2, its 3 nearest As (at first 2.78 to 2.86 Å away) move about 0.15 Å outwards. At a charge of 0, its 3 nearest As (at first 2.78 to 2.86 Å away) move by under 0.05 Å on average.", "No run was made at a negative charge, since the search stops where PBEsol shows no level of the defect's own for more electrons, so such a state isn't ruled out.", "The remaining notes are on the crystal's structure and ground state.", "The ground state's band edges weren't searched for again with spin–orbit coupling, so its gap with that may be too wide."]}, "run_times": {"this_property": ["Our DFT code, r²SCAN single point, 2 runs (20 atoms): 11 s (18 k-points) and 24 s (60 k-points) on 4 vCPUs.", "Our DFT code, r²SCAN single point with band energies, 5 runs (20 atoms): from 20 s (36 k-points, bands at 4 k-points) to 2.5 min (42 k-points, bands at 81 k-points) on 4 vCPUs, summing to 4.7 min.", "Our DFT code, HSE06 single point with band energies (20 atoms, 30 k-points, bands at 8 k-points): 8.1 min on 32 vCPUs (AMD EPYC).", "Our DFT code, r²SCAN DFPT Γ-point phonons, permittivity and Born charges with their ground state (20 atoms, 60 k-points, 144-point k-mesh for the density and further k-points of its own for the field's response): 5.2 min on 16 vCPUs (AMD EPYC).", "pydefect, finite-size charge corrections, 8 runs: 2 to 3 s each on 4 vCPUs (AMD EPYC), summing to 22 s.", "Its runs, timed or not, include those on the perfect crystal, and the semilocal search for the defect's structures."]}}